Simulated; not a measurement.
{"formula": "CaPd2AsP", "space_group": "I4mm", "property": "Bader charges", "method": {"name": "r²SCAN, with Bader's analysis of the density", "program": "our DFT code", "known_error": "In our tests on over 100 crystals, our DFT code's and VASP's mean charges of an element differed by 0.01 e in the median, and by about 0.3 e at most, in perchlorates, where our DFT code's match a calculation with all the electrons."}, "notes": ["A Bader charge is not an oxidation state: in a salt it's usually smaller, and in an alloy it also counts how the atoms share the space.", "Our own script averages the atoms' charges, and gives any maximum of the density on a bond between two like atoms of a non-metal or metalloid to those atoms.", "Electrons between the atoms, as in an electride, count as an atom's unless the density has a maximum there."], "values": {"mean_charges_e": {"Ca": 1.44, "Pd": -0.28, "As": -0.43, "P": -0.44}, "mean_basin_volumes_Å3": {"Ca": 13.4, "Pd": 18.4, "As": 20.7, "P": 17.9}}, "structure": {"cell": {"a": 4.212, "c": 10.023}, "sites": [["Ca", "2a", 0, 0, 0], ["Pd", "4b", 0, 0.5, 0.2412], ["As", "2a", 0, 0, 0.3891], ["P", "2a", 0, 0, 0.6209]], "relaxed_in": "r²SCAN", "starting_structure": "a calculated one from the Open Quantum Materials Database"}, "ground_state": {"method": "r²SCAN", "program": "our DFT code", "energy_above_hull_meV_per_atom": 18, "magnetic_order": "none"}, "run_times": {"this_property": ["Our DFT code, r²SCAN single point with Bader charges (5 atoms, 972 k-points): 18 s on 4 vCPUs (AMD EPYC)."]}}